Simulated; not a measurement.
{"formula": "RuSb2", "space_group": "Pnnm", "property": "the band gap in the modified Becke–Johnson potential, a semilocal stand-in for a hybrid", "method": {"name": "the mBJ potential, starting from the crystal as relaxed in r²SCAN", "program": "VASP 6.6.1", "run_in": "mBJ", "in_general": "Tran and Blaha's potential (2009) is made for gaps. It is self-consistent on the ground state's structure and magnetic order, without spin–orbit coupling. In our tests against measured gaps, it erred by 0.2 eV without bias for 29 common s–p semiconductors, where r²SCAN was 0.55 too low. mBJ averaged 0.7 too low for wide-gap insulators, 0.4 for empty d shells and 1.3 for copper(I). Open d shells can be far off. VASP gives the potential and its levels, and our own scripts find the band edges.", "caveats": ["The authors of mBJ fitted its two parameters to the measured band gaps of 23 solids, and this crystal may have been among them."]}, "structure": {"cell": {"a": 5.979, "b": 6.714, "c": 3.214}, "sites": [["Ru", "2a", 0, 0, 0], ["Sb", "4g", 0.1825, 0.3588, 0]], "relaxed_in": "r²SCAN", "starting_structure": "a measured one from the Crystallography Open Database"}, "values": {"band_gap_in_mBJ_in_eV": 0.18, "excess_of_the_least_direct_gap_over_the_band_gap_in_mBJ_in_eV": 0.38}, "notes_on_the_results": {"notes": ["Band gap in mBJ, by VASP, on the structure that r²SCAN gave: 0.18 eV, indirect, from the zone-boundary point k = (0.5, 0.5, 0.5) to a point near k = (0, 0, 0.28). The least direct gap is 0.55 eV, at a point near k = (0, 0.3, 0.27). Here k is in the reciprocal axes of the conventional cell.", "The potential's strength c, which follows from the cell's mean of |∇ρ|/ρ, is 1.19. Becke and Johnson's own potential has c = 1.", "Band gap in r²SCAN itself, by our DFT code in the ground state: 0.15 eV, indirect, from the zone-boundary point k = (0.5, 0.5, 0.5) to a point near k = (0, 0, 0.28)."]}, "run_times": {"this_calculation": ["VASP, mBJ ground state and band-edge search (6 atoms, 160 k-points): 95 s on 16 vCPUs (AMD EPYC)."]}}